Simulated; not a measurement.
{"film": "amorphous Ga–Zn oxide (Ga:Zn = 1:1)", "defect": "an oxygen vacancy", "series": "Oxygen vacancies in amorphous Ga–Zn oxide (Ga:Zn = 1:1), from site to site", "method": "Plane-wave PAW DFT in our DFT code, at the one k-point (¼, ¼, ¼) and at the film's own fixed lattice. r²SCAN found the structures, with the middle of a smooth cutoff at 330 eV in the searches and then at 540 eV. HSE06, DD-PBE0 and HISS are single points at those structures, at 510 eV. DD-PBE0 has 1/ε∞ = 0.306 of exact exchange, by the film's calculated ε∞, and HISS is a double range-separated hybrid. An even number of electrons was relaxed without spin, and then tested for a lower magnetic state in r²SCAN, but in the hybrids only at saddles with a narrow gap. \"HSE06, relaxed\" is no single point, but has each structure converged again in HSE06. At each charge DFT relaxed starting structures about the site, and for a full shell that stayed there a learned potential proposed more. The lowest form at the site was taken, which needn't be the lowest in the cell. Where hops were searched, it then settled, step by step, into any lower minimum that it reaches with its electrons kept, either over less than 0.2 eV or, if that minimum is no hop away, by a way no higher than its lowest hop. Values are for the settled form unless they say otherwise. A vacancy lies at that O site of the perfect film which is left over when all O are matched to those by the least movement, so it can move while trapped electrons stay on some of the same metals. An ionised one often settles at another site, and its main level then includes that move. Annealing, which wasn't done, would let an ionised one find lower sites and the glass close up further about it, and so raise its levels. A formation energy has the Fermi level at the conduction edge, counts O from ½O₂ and H from ½H₂ at rest, and has Kumagai and Oba's correction for a charge's images. A level (q/q′) is the Fermi level at which those charges tie. Levels are counted from the same method's conduction edge in the perfect cell, with its atoms at rest, so a negative one is in the gap and a positive one in the band. That edge is at Γ, from a 2×2×2 mesh. Electrons that spread over more than a quarter of the atoms are the band's, and give no value. Atoms' shares and charges, lengths and harmonic wavenumbers are r²SCAN's. A free energy adds the ideal gas and three modes for each atom that comes or goes, and no other change in the film's vibrations or edges. To see whether the glass itself had relaxed, each full shell's form was undone, with any missing O put back in the best of up to 25 holes. A form one hop away wasn't, and may include such a gain. It's the end of one of the lowest few hops, and others may end lower. In, Ga and Zn count as bonded to O within 2.65, 2.35 and 2.5 Å, and to H within 2.45, 2.2 and 2.25. A bond to O is broken or made if it passes that by 0.15 Å on both sides. Coordinates are in Å from the O, the vacant site, the H or the middle of two H.", "film's_making": "The film is modelled by 8 cubic, periodic and stoichiometric cells of 162 atoms, with no surface and no hydrogen of their own. A learned potential cooled each from a melt, at 10 K/ps from 1,900 to 700 K, at no pressure. r²SCAN relaxed the cells to zero pressure, though a cube keeps a shear stress of about 1 GPa, and aged them: it put a vacancy (neutral, and +2) or a proton at each O, or a hydride beside each metal atom, relaxed, undid that and relaxed again, and kept any form that was over 0.04 eV lower with no O–O or metal–metal bond. A wider search can still find lower ones. A sputtered or ALD film isn't made so, and its structure may differ.", "known_errors": "At 34 sites r²SCAN's search was repeated with twice the effort and another seed. Of their 60 forms, 49 kept their energy within 0.05 eV. Seven came out lower, by up to 0.4 eV (about 30% of r²SCAN's gap), and four higher, by up to 0.75. Forms in five compositions were relaxed again in cells eight times as large, in r²SCAN at the lower cutoff and with no new search. Some bare vacancies then gave their electrons to the band, and fell by 0.4 to 1.5 eV (30% of r²SCAN's gap or more), so the small cell can hold forms that a film wouldn't. They were all three neutral ones whose filled level lay within 0.3 eV of the conduction edge, three of 13 from there to 0.7, and seven of nine at +1 within 0.6, but none of 13 deeper forms. With electrons kept at the defect, 39 levels moved by 0.05 eV (root mean square; 4% of that gap), and 81 formation energies by 0.06, but 20 others, in which more than five atoms move over 0.5 Å, by 0.18 (15%). At the same structures, 16 r²SCAN levels differed in VASP by 0.04 eV, and 40 formation energies by 0.07 (root mean squares; 3 and 5% of the gap). From each method's conduction edge, 29 levels lay on average 0.57 eV higher in r²SCAN than in the RPA with G₀W₀'s edge, and 0.40 higher in HSE06 (19 and 14% of G₀W₀'s gap). DD-PBE0's and HISS's differed from the RPA's by 2 and 5% of it (root mean squares), though their gaps are 17% wider. Where the ionised vacancy barely stays at its site, how far it settles depends on the search. ", "lab_check": "We found no measured thermodynamic level or formation energy of this defect in an amorphous film, so those and their trends with composition are unchecked. In crystalline ZnO, each method makes the vacancy deep, with no stable +1 charge, as is observed. Its filled level's depth there was 32% (1.0 eV) less than its absorption peak's energy in HSE06, which misses our bar of 0.8 eV, and 9 to 11% less in DD-PBE0 and HISS. With no bar set, 53 neutral vacancies' filled levels in amorphous InGaZnO₄ were compared with the mean optical depths of states in two sorts of transistor, which were put down to vacancies only by comparison with DFT. On average HSE06's were 17 and 31% too shallow, DD-PBE0's 36 and 13% too deep, and HISS's within 15%. HSE06's gap of amorphous InGaZnO₄ is 21% under measured ones, and DD-PBE0's and HISS's are 8 to 9% over.", "cell": {"atoms": "Ga36 Zn36 O90", "side_Å": 12.65, "film's_density_g/cm³": 5.17}, "site": "cell 8, site 138 (Ga2Zn), an O that was chosen at random, apart from its cell's others, but its defect then led to a lower form of the cell, in which it needn't be a typical one", "that_O_in_the_perfect_film": {"its_metals_(and_how_many_O_each_has)": "Ga at 1.86 Å (4 O), Ga at 1.88 Å (4 O), Zn at 1.99 Å (4 O)", "Bader_charge_e": -1.31, "electron's_potential_energy_over_the_mean_at_O_eV": -0.63, "atoms_within_3.5_Å_xyz": "O 0.00 0.00 0.00; Ga 1.82 0.17 -0.32; Ga -0.87 -1.64 0.29; Zn -1.28 1.42 -0.57; O 2.28 -1.43 -1.09; O -2.17 1.75 1.18; O -2.18 -1.46 1.59; O -2.66 0.44 -1.54; O 2.25 2.02 -0.74; Zn 1.63 0.13 2.65; O -1.68 -2.30 -1.28; O 2.94 0.52 1.12; O -0.06 -3.24 0.63; O 2.04 -1.73 2.01; Ga -0.87 2.04 2.52; O -0.10 0.57 3.32; O -0.59 3.14 -1.23; Zn 1.85 -2.90 0.31"}, "cell's_gap_eV": {"r²SCAN": 1.93, "HSE06": 3.15, "DD-PBE0": 4.41, "HISS": 4.07, "HSE06, relaxed": 3.17}, "calculated_static_permittivity_in_the_correction": 10.8, "charges": [{"charge": "+2", "starting_structures": "29, of which 9 went to another place or bonding", "has_settled_at_another_O_site": {"its_metals_(and_how_many_O_each_has)": "Zn at 1.87 Å (4 O), Zn at 2.01 Å (4 O), Zn at 2.01 Å (4 O), Zn at 2.08 Å (4 O)", "Bader_charge_e": -1.28, "electron's_potential_energy_over_the_mean_at_O_eV": 0.33}, "from_the_chosen_site_Å": 3.35, "film's_change": {"furthest_move": "O by 3.31 Å", "move_over_0.5_Å": "4 O and 1 Zn", "bonds_broken": "2 Ga–O and 4 Zn–O", "bonds_made": "2 Ga–O and 2 Zn–O"}, "atoms_within_3.5_Å_xyz": "O -1.19 -0.64 -0.66; Zn -0.95 -0.97 1.24; O 0.65 1.70 -0.73; Zn -0.45 1.93 0.79; Zn 2.22 0.65 -0.78; Zn -0.07 -1.33 -2.17; O 0.71 -2.33 1.24; O 2.07 -1.23 -1.44; Ga -0.21 1.81 -2.34; Ga -2.69 0.06 -1.44; O -0.18 -0.21 3.04; O 0.99 2.30 1.94; Ga 1.82 -2.73 -0.27; O 0.47 0.43 -3.31; O -2.21 2.19 1.31; O -2.05 1.69 -2.15", "formation_energy_eV": {"r²SCAN": 2.63, "HSE06": 2.94, "DD-PBE0": 4.04, "HISS": 3.83, "HSE06, relaxed": 2.96}, "of_which_the_images'_correction_in_r²SCAN_eV": 0.4, "formation_energy_at_the_chosen_site,_before_it_settles_eV": {"r²SCAN": 6.36, "HSE06": 6.82, "DD-PBE0": 7.98, "HISS": 7.94, "HSE06, relaxed": 6.83}}, {"charge": "+1", "starting_structures": "7", "trapped_electrons": {"of_the_highest_filled_level": "Ga with 3 O has 29% (and gains 0.51 e), Zn with 3 O has 16% (and gains 0.18 e)", "closest_of_those_metals": "Ga–Zn at 3.13 Å, against 3.35 in the perfect film"}, "film's_change": {"furthest_move": "O by 1.20 Å", "move_over_0.5_Å": "2 O, 1 Ga and 2 Zn", "bonds_broken": "1 Ga–O and 3 Zn–O", "bonds_made": "2 Ga–O and 2 Zn–O"}, "trapped_electrons'_Kohn–Sham_level_eV": {"r²SCAN": -1.85, "HSE06": -2.64, "DD-PBE0": -3.8, "HISS": -3.34, "HSE06, relaxed": -2.54}, "formation_energy_eV": {"r²SCAN": 5.58, "HSE06": 5.82, "DD-PBE0": 6.48, "HISS": 6.71, "HSE06, relaxed": 5.83}, "of_which_the_images'_correction_in_r²SCAN_eV": 0.15}, {"charge": "0", "starting_structures": "26", "trapped_electrons": {"of_the_highest_filled_level": "Ga with 3 O has 23% (and gains 0.76 e), Zn with 3 O has 20% (and gains 0.42 e)", "closest_of_those_metals": "Ga–Zn at 2.52 Å, against 3.35 in the perfect film"}, "film's_change": {"furthest_move": "O by 1.18 Å", "move_over_0.5_Å": "2 O, 1 Ga and 2 Zn", "bonds_broken": "3 Zn–O", "bonds_made": "2 Ga–O and 2 Zn–O"}, "atoms_within_3.5_Å_xyz": "Zn -0.86 1.16 -0.52; Ga 1.53 0.34 -0.41; Ga -0.67 -2.30 0.73; O 0.99 -1.79 1.51; O -2.00 1.64 1.13; O -1.43 -2.29 -1.01; O 2.36 -1.16 -1.23; O -2.47 0.45 -1.51; O 2.76 0.38 1.04; Zn 1.58 0.08 2.54; O -2.09 -1.71 1.77; O 2.38 2.23 -0.71; Ga -0.79 2.05 2.51; O -0.09 0.55 3.32; O -0.54 3.10 -1.22; Zn -2.97 0.05 1.79; Zn 2.03 -2.83 -0.05", "trapped_electrons'_Kohn–Sham_level_eV": {"r²SCAN": -1.63, "HSE06": -2.41, "DD-PBE0": -3.54, "HISS": -3.03, "HSE06, relaxed": -2.4}, "formation_energy_eV": {"r²SCAN": 4.23, "HSE06": 4.14, "DD-PBE0": 4.3, "HISS": 4.72, "HSE06, relaxed": 4.14}}], "level_(+2/0)_from_the_conduction_edge_eV": {"r²SCAN": 0.8, "HSE06": 0.6, "DD-PBE0": 0.13, "HISS": 0.45, "HSE06, relaxed": 0.59}, "stable_charge_at_the_conduction_edge,_before_any_hop": {"r²SCAN": "+2", "HSE06": "+2", "DD-PBE0": "+2", "HISS": "+2", "HSE06, relaxed": "+2"}, "those_methods_agree_on_it": true, "levels_with_every_charge_at_the_chosen_site_eV": {"(+2/0)": {"r²SCAN": -1.06, "HSE06": -1.34, "DD-PBE0": -1.84, "HISS": -1.61, "HSE06, relaxed": -1.35}, "(+2/+1)": {"r²SCAN": -0.77, "HSE06": -1.0, "DD-PBE0": -1.5, "HISS": -1.24, "HSE06, relaxed": -1.01}, "(+1/0)": {"r²SCAN": -1.35, "HSE06": -1.68, "DD-PBE0": -2.18, "HISS": -1.99, "HSE06, relaxed": -1.69}}, "correlation_energy_U_there,_the_second_electron's_level_less_the_first's_eV": {"r²SCAN": -0.58, "HSE06": -0.67, "DD-PBE0": -0.68, "HISS": -0.75, "HSE06, relaxed": -0.68}, "notes": ["Adding this defect and undoing it lowered the cell by 0.29 eV in r²SCAN, so the search began again from the lower cell, in which the chosen O may have moved, and all values are counted from that."], "note_on_the_runs": "A run of rough relaxations has up to four, with the time of all and the steps of the longest.", "run_times": ["rough r²SCAN relaxations of a search, in our DFT code, 62 runs (161 to 162 atoms): 56 to 1,651 s each on 4 vCPUs (AMD EPYC, Intel Xeon).", "relaxations with a learned potential, and not DFT, 4 runs (161 atoms): 3 to 6 s each on one shared H100.", "r²SCAN relaxation and single point, in our DFT code, 2 runs (162 atoms): 182 to 194 s each on 8 vCPUs (AMD EPYC).", "rough r²SCAN relaxations of a search, in our DFT code, 28 runs (161 to 162 atoms): 9 to 37 s each on one H100.", "r²SCAN relaxation and single point, in our DFT code, 4 runs (161 atoms): 11 to 17 s each on one H100.", "single points in HSE06, DD-PBE0, HISS, with the search for lower states, in our DFT code, 5 runs (161 to 162 atoms): 35 to 159 s each on one H100.", "HSE06 relaxation and single point, in our DFT code, 5 runs (161 to 162 atoms): 19 to 60 s each on one H100.", "the molecule O₂ in each method, in our DFT code (2 atoms): 79 s on one H200.", "r²SCAN force constants by finite differences, in our DFT code (162 atoms): 307 s on 8 vCPUs (AMD EPYC 9755).", "single points in r²SCAN, HSE06, DD-PBE0, HISS, with the search for lower states, in our DFT code (162 atoms): 120 s on one H100.", "single points in HSE06, with the search for lower states, in our DFT code (162 atoms): 33 s on one H100."]}